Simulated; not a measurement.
{"formula": "Sr8Mn2PtN8", "space_group": "C2/m", "property": "magnetic moments under pressure", "method": {"name": "r²SCAN, from cells of slightly less and more volume with the shape and atoms relaxed, at 0 K", "program": "dft", "known_error": "In our tests of r²SCAN on three strongly magnetic metals, the net moment's fall with pressure was within 12% of the measured one in two of them, but three times too small in YFe₂, and in 29 crystals whose d ln m/d ln V was 1 or more, another meta-GGA found no magnetic order in half, and typically differed by a factor of two in the rest."}, "notes": ["The values leave out spin–orbit coupling.", "The remaining notes are on the crystal's structure and ground state.", "r²SCAN can give a metal moments that are too large, or that the real one lacks, and can choose the wrong order."], "caution": "The crystal's structure or ground state is in some doubt; see the notes after the results.", "structure": {"cell": {"a": 18.706, "b": 5.319, "c": 7.467, "beta": 105.31}, "sites": [["Sr", "4i", 0.0948, 0, 0.4748], ["Sr", "4i", 0.1666, 0, 0.9699], ["Sr", "4i", 0.2986, 0, 0.6898], ["Sr", "4i", 0.473, 0, 0.2426], ["Mn", "4i", 0.3129, 0, 0.2908], ["Pt", "2a", 0, 0, 0], ["N", "4i", 0.0283, 0, 0.7605], ["N", "4i", 0.2251, 0, 0.3275], ["N", "4i", 0.3242, 0, 0.0701], ["N", "4i", 0.3915, 0, 0.486]], "relaxed_in": "r²SCAN", "starting_structure": "a guess, made by putting other elements into another crystal's structure, and relaxing or resizing it with learned potentials"}, "values": {"log_moment_slope_with_log_volume": 0.8, "hydrostatic_bulk_modulus_GPa": 67.7}, "ground_state": {"method": "r²SCAN", "program": "dft", "energy_above_hull_meV_per_atom": 13, "magnetic_order": "antiferromagnetic", "kind_of_order_is_decided_in_this_method": false}, "notes_on_the_results": {"notes": ["With 2% less and more volume (steps of 0.02 in ln V), and the shape and atoms relaxed, in the same magnetic order, the pressure changes by +1.42 and −1.29 GPa, which is a bulk modulus of 67.7 GPa. Each 1% of volume changes a by 0.44%, b by 0.26% and c by 0.32%, and the angles too.", "The integral of the spin density's size, which is 0.28 μB per atom, changes by −1.67% when squeezed and by +1.55% when stretched, so d ln m/d ln V is 0.80.", "The remaining notes are on the crystal's structure and ground state.", "The magnetic order is undecided, since the lowest states are too close to rank with confidence.", "Without a U, r²SCAN may turn an insulating nitride with moments into a metal: in our tests HSE06 opened a gap of over 0.3 eV in 12 of 40 such metals."]}, "run_times": {"this_property": ["r²SCAN relaxation in a fixed cell, 9 runs (38 atoms, 144 k-points, spin-polarised): from 2.2 min (4 steps) to 7.6 min (7 steps) on 16 vCPUs (Intel Xeon), summing to 41 min."]}}